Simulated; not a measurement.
{"material": "amorphous SiO₂/largely crystalline HfO₂ with an oxide layer of 75% V and 25% Zr", "family": "dipole layers between amorphous silica and largely crystalline hafnia", "design": {"dopant": "Zr", "codopant": "V", "share": 75}, "added_cations_1e14_per_cm2": {"V": 5.44, "Zr": 1.81}, "method": "Learned potentials made this structure. NEP89 quenched the two films, and PET-MAD relaxed them, and then, with every mass set to 25 u, melted the middle of the stack at 5000 K, held it at 3200 K for 4.5 ps, cooled it to 1400 K in 9 ps and then to 100 K, and relaxed it. r²SCAN at 500 eV (PAW, Γ point, dipole correction) then relaxed it for up to 12 steps, towards 0.12 eV/Å. Atoms tagged 0 stayed where the potentials put them, and those tagged 2 moved as one body. The undoped stacks' and crystalline oxides' values were calculated beforehand in the DFT code, with the same PAW files. A threshold shift is the vacuum step of a blank, which is the same stack with a layer of HfO₂, less this stack's.", "check_against_measurements": "This method missed its check: for six elements, differences between mean shifts were 0.32 V off, where 0.25 was allowed and predicting no change gives 0.44. That supports a large change's direction, and not its size. The other quantities are unchecked. No measured shift was compared for V. No measured shift was compared for Zr.", "limits": "There is no silicon channel, gate metal or fixed charge, and the layer was put at the interface by hand. The potentials have no explicit long-range electrostatics. PET-MAD's energies favour large dipoles more than r²SCAN's do, so it probably exaggerates differences between layers. The slab's free faces can set its gap. The melt's height is fixed by an assumed volume for each oxide, which the added thickness mostly repeats.", "note": "This is one small glass. Its step scatters from glass to glass by 0.6 to 1.2 V, depending on the layer, so only the mean of many is a prediction. A state's shares are as the DFT code divides it among the atoms, and another division would give other shares.", "zero_of_the_shifts": "The blank only adds HfO₂ to HfO₂, which should shift nothing, yet its vacuum step lies 0.26 ± 0.05 V from that of the stack with no layer, for an unknown cause. So the zero of these shifts is unsure by about that much, and those from the blank were mostly more negative than the measured ones. This layer's mean shift is negative from the blank and positive from the stack with no layer, so the calculation doesn't show which way it moves a threshold.", "threshold_shift_of_all_cells_V": {"mean": -0.141, "standard_error": 0.065, "cells": 125, "mean_from_the_stack_with_no_layer": 0.126}, "r2SCAN": {"vacuum_step_hafnia_less_silica_eV": -0.975, "slab_gap_eV": 1.928, "highest_filled_state_shares": {"Si": 0.0, "O": 0.96, "Hf": 0.04, "Zr": 0.0, "V": 0.0}, "lowest_empty_state_shares": {"Si": 0.01, "O": 0.27, "Hf": 0.0, "Zr": 0.0, "V": 0.72}, "threshold_shift_V": -0.82, "largest_force_left_eV_per_angstrom": 0.346, "dopants": {"V": {"effective_coordination_number": 3.75, "oxygen_bond_angstrom": 1.699, "share_of_its_oxygens_on_Si": 0.24, "share_of_its_oxygens_on_Hf": 0.24}, "Zr": {"effective_coordination_number": 4.45, "oxygen_bond_angstrom": 2.03, "share_of_its_oxygens_on_Si": 0.4, "share_of_its_oxygens_on_Hf": 0.3}}, "Si_O_Si_bridges": 44, "oxygens_on_one_Si": 8, "O_O_bonds": 0}, "structure_from_the_learned_potentials": {"cell_angstrom": [10.5, 10.5, 30.0], "elements": "Si O O Si O O Si O O O O O O O O O O O Si Si O Si O O O O Si Si O O Si O O Si Si O Si O Si Si O O O O Si Si O O O O O O O Si Si O O O Si Si Si O O Si O O O Si O O O Si O O O O Hf O O O O Hf O O O O Hf O O O O O O Hf O Hf O O Hf O O O O Hf Hf Hf Hf Hf O Hf Hf Hf Hf O Hf Hf Hf O Hf O O O O Hf O Hf O O O O O O O O O O Hf O O Hf O Hf O O O O O O Zr V O V V O O O O O O V O O Zr O O V O O O O V", "tags": "001001101000110110010000100110111011001001111000011011011100100101110101111211211112112222121222212212221121211121221122111221112212122211222112111111111111111111111111111", "positions_angstrom": [[9.808, 4.388, 6.135], [6.827, 3.411, 7.929], [10.274, 6.657, 11.828], [0.954, 9.727, 6.583], [6.502, 7.398, 5.587], [6.136, 4.578, 10.35], [3.0, 4.512, 9.342], [2.878, 5.903, 8.491], [8.807, 7.596, 9.873], [0.759, 0.532, 5.597], [5.803, 4.938, 6.139], [9.678, 7.114, 7.591], [4.942, 2.484, 15.224], [4.706, 0.714, 11.963], [9.866, 4.404, 7.75], [3.208, 8.454, 9.21], [10.005, 1.606, 11.866], [4.779, 7.23, 7.424], [6.358, 0.833, 6.571], [8.959, 0.504, 11.291], [8.28, 4.0, 5.741], [10.03, 7.358, 6.028], [0.396, 3.266, 5.643], [7.738, 0.859, 7.47], [2.548, 7.84, 20.233], [0.888, 8.255, 5.902], [6.811, 3.658, 6.333], [10.405, 7.442, 10.325], [2.687, 9.695, 11.561], [4.859, 0.7, 7.287], [0.103, 4.706, 9.17], [4.977, 6.844, 9.966], [6.072, 2.751, 12.655], [3.263, 0.778, 7.721], [5.828, 3.43, 9.221], [3.533, 4.872, 10.863], [3.914, 7.117, 8.767], [10.159, 9.804, 7.605], [6.021, 1.54, 11.565], [6.037, 6.415, 6.782], [4.265, 3.652, 8.748], [0.708, 3.967, 12.368], [5.932, 2.033, 10.022], [1.517, 3.859, 9.283], [5.007, 5.581, 10.957], [0.844, 1.93, 6.448], [7.196, 6.24, 7.941], [6.655, 10.052, 5.59], [10.175, 5.834, 5.461], [2.201, 1.777, 11.979], [0.562, 6.241, 9.454], [2.39, 1.992, 7.011], [2.985, 0.221, 13.977], [3.153, 0.507, 12.4], [7.415, 8.677, 5.984], [0.826, 8.777, 10.1], [9.592, 4.452, 10.451], [2.828, 0.502, 9.328], [9.21, 0.554, 8.117], [8.287, 7.394, 8.359], [0.786, 2.334, 12.59], [6.299, 2.237, 5.726], [8.869, 8.301, 5.34], [2.332, 9.53, 10.003], [10.222, 1.77, 7.647], [8.924, 4.843, 13.16], [7.427, 0.796, 11.736], [8.052, 5.336, 14.423], [7.6, 8.695, 7.626], [9.046, 0.524, 9.688], [2.43, 9.941, 7.251], [10.019, 4.988, 11.956], [1.093, 10.302, 19.085], [1.049, 9.432, 16.187], [6.268, 0.234, 20.932], [6.321, 9.038, 24.649], [4.853, 1.793, 17.189], [6.329, 5.946, 20.993], [2.823, 9.041, 24.651], [0.82, 3.84, 16.39], [9.732, 5.508, 21.05], [9.654, 9.535, 19.231], [7.754, 8.544, 19.863], [4.568, 6.636, 22.647], [7.731, 5.747, 18.624], [1.246, 5.284, 18.93], [4.566, 2.638, 24.223], [9.82, 6.6, 24.608], [1.07, 9.36, 22.838], [2.82, 3.786, 24.66], [6.451, 8.692, 12.765], [6.317, 1.345, 24.594], [9.972, 2.659, 20.602], [2.82, 10.475, 23.117], [1.062, 1.39, 22.638], [6.322, 10.476, 23.121], [4.566, 1.385, 22.637], [2.91, 0.16, 20.939], [9.821, 10.48, 23.124], [9.821, 9.043, 24.656], [9.809, 0.137, 21.007], [4.571, 9.358, 22.832], [8.07, 1.389, 22.642], [4.572, 7.892, 24.227], [1.098, 1.476, 20.503], [8.331, 0.44, 16.472], [1.067, 2.638, 24.228], [2.862, 4.199, 19.324], [6.315, 3.786, 24.65], [0.995, 6.444, 20.462], [8.191, 1.86, 20.632], [3.005, 9.45, 19.2], [8.073, 7.892, 24.228], [10.223, 1.385, 16.663], [6.318, 5.226, 23.127], [2.818, 5.227, 23.133], [4.658, 1.775, 20.537], [9.204, 9.5, 11.804], [1.07, 7.894, 24.233], [9.818, 1.347, 24.598], [3.355, 8.44, 17.341], [4.553, 0.42, 18.901], [4.984, 8.47, 19.564], [9.82, 5.23, 23.134], [8.073, 6.638, 22.646], [4.484, 6.722, 20.467], [6.537, 3.563, 17.243], [4.346, 2.892, 18.72], [8.071, 4.112, 22.841], [8.074, 9.361, 22.835], [2.813, 2.735, 20.788], [2.82, 6.599, 24.604], [2.816, 5.406, 21.058], [2.816, 1.344, 24.589], [1.069, 4.113, 22.846], [6.323, 6.596, 24.598], [8.145, 6.629, 20.438], [8.565, 5.148, 15.936], [4.565, 4.109, 22.836], [8.068, 2.64, 24.228], [9.817, 3.789, 24.66], [6.411, 9.864, 19.141], [6.384, 0.377, 17.155], [1.066, 6.641, 22.65], [7.594, 2.082, 15.017], [7.645, 6.901, 14.049], [5.062, 7.825, 14.916], [3.885, 5.866, 16.484], [8.916, 8.643, 13.547], [5.96, 7.376, 13.527], [3.039, 1.256, 16.684], [0.176, 2.904, 17.483], [3.668, 7.36, 16.031], [4.298, 5.529, 19.01], [6.579, 4.658, 14.443], [9.936, 7.405, 14.997], [8.185, 0.674, 18.996], [0.506, 9.231, 13.643], [9.076, 3.451, 18.11], [7.864, 4.515, 17.466], [8.907, 9.341, 17.395], [0.767, 1.99, 14.154], [1.677, 0.74, 15.397], [1.407, 2.576, 18.674], [8.345, 9.989, 14.751], [0.871, 8.267, 14.962], [2.322, 7.281, 14.877], [10.103, 7.702, 19.786], [5.302, 6.146, 12.45], [6.417, 2.767, 20.548], [6.318, 2.917, 14.379]]}, "structure_after_r2SCAN": {"cell_angstrom": [10.5, 10.5, 30.0], "elements": "Si O O Si O O Si O O O O O O O O O O O Si Si O Si O O O O Si Si O O Si O O Si Si O Si O Si Si O O O O Si Si O O O O O O O Si Si O O O Si Si Si O O Si O O O Si O O O Si O O O O Hf O O O O Hf O O O O Hf O O O O O O Hf O Hf O O Hf O O O O Hf Hf Hf Hf Hf O Hf Hf Hf Hf O Hf Hf Hf O Hf O O O O Hf O Hf O O O O O O O O O O Hf O O Hf O Hf O O O O O O Zr V O V V O O O O O O V O O Zr O O V O O O O V", "tags": "001001101000110110010000100110111011001001111000011011011100100101110101111211211112112222121222212212221121211121221122111221112212122211222112111111111111111111111111111", "positions_angstrom": [[9.808, 4.388, 6.135], [6.827, 3.411, 7.929], [10.319, 6.655, 11.81], [0.954, 9.727, 6.583], [6.502, 7.398, 5.587], [6.146, 4.607, 10.332], [3.01, 4.516, 9.352], [2.878, 5.903, 8.491], [8.829, 7.607, 9.869], [0.759, 0.532, 5.597], [5.803, 4.938, 6.139], [9.678, 7.114, 7.591], [5.237, 2.524, 15.384], [4.841, 0.671, 11.89], [9.866, 4.404, 7.75], [3.225, 8.47, 9.193], [10.164, 1.633, 11.772], [4.779, 7.23, 7.424], [6.358, 0.833, 6.571], [9.074, 0.528, 11.296], [8.28, 4.0, 5.741], [10.03, 7.358, 6.028], [0.396, 3.266, 5.643], [7.738, 0.859, 7.47], [3.05, 7.73, 20.29], [0.888, 8.255, 5.902], [6.811, 3.658, 6.333], [10.432, 7.45, 10.305], [2.756, 9.731, 11.549], [4.859, 0.7, 7.287], [0.119, 4.7, 9.159], [4.96, 6.861, 9.985], [6.11, 2.746, 12.705], [3.263, 0.778, 7.721], [5.839, 3.443, 9.226], [3.545, 4.885, 10.869], [3.914, 7.117, 8.767], [10.159, 9.804, 7.605], [6.135, 1.563, 11.58], [6.037, 6.415, 6.782], [4.265, 3.652, 8.748], [0.832, 3.979, 12.324], [6.014, 2.067, 10.041], [1.531, 3.858, 9.274], [5.022, 5.594, 10.969], [0.844, 1.93, 6.448], [7.196, 6.24, 7.941], [6.655, 10.052, 5.59], [10.175, 5.834, 5.461], [2.359, 1.832, 11.925], [0.569, 6.24, 9.436], [2.39, 1.992, 7.011], [3.192, 0.333, 13.936], [3.29, 0.546, 12.345], [7.415, 8.677, 5.984], [0.866, 8.775, 10.098], [9.632, 4.44, 10.451], [2.841, 0.514, 9.319], [9.21, 0.554, 8.117], [8.287, 7.394, 8.359], [0.928, 2.339, 12.543], [6.299, 2.237, 5.726], [8.869, 8.301, 5.34], [2.363, 9.542, 10.004], [10.222, 1.77, 7.647], [9.054, 4.816, 13.155], [7.565, 0.871, 11.772], [8.226, 5.367, 14.42], [7.6, 8.695, 7.626], [9.066, 0.494, 9.688], [2.43, 9.941, 7.251], [10.113, 4.971, 11.934], [1.584, 10.195, 19.153], [1.394, 9.591, 15.941], [6.785, 0.129, 21.002], [6.825, 8.943, 24.72], [5.3, 1.626, 17.257], [6.839, 5.849, 21.055], [3.327, 8.946, 24.721], [1.708, 3.344, 16.3], [10.236, 5.422, 21.108], [10.149, 9.434, 19.287], [8.278, 8.461, 19.953], [5.072, 6.54, 22.717], [8.202, 5.729, 18.665], [1.772, 5.163, 18.959], [5.07, 2.542, 24.293], [10.323, 6.504, 24.678], [1.574, 9.265, 22.908], [3.324, 3.691, 24.731], [6.564, 8.645, 12.568], [6.821, 1.25, 24.664], [10.436, 2.533, 20.589], [3.324, 10.38, 23.188], [1.566, 1.294, 22.708], [6.826, 10.381, 23.191], [5.07, 1.29, 22.708], [3.408, 0.054, 21.013], [10.325, 10.384, 23.194], [10.325, 8.948, 24.726], [10.3, 0.025, 21.067], [5.075, 9.263, 22.902], [8.574, 1.294, 22.712], [5.075, 7.796, 24.298], [1.575, 1.365, 20.582], [8.777, 0.325, 16.512], [1.571, 2.542, 24.298], [3.384, 4.095, 19.4], [6.818, 3.691, 24.721], [1.495, 6.331, 20.503], [8.655, 1.722, 20.702], [3.499, 9.357, 19.29], [8.576, 7.797, 24.299], [10.63, 1.346, 16.824], [6.822, 5.131, 23.197], [3.322, 5.132, 23.204], [5.155, 1.667, 20.617], [9.356, 9.545, 11.844], [1.574, 7.798, 24.303], [10.322, 1.252, 24.669], [3.759, 8.42, 17.394], [5.07, 0.308, 18.995], [5.484, 8.354, 19.611], [10.324, 5.134, 23.204], [8.577, 6.542, 22.716], [4.986, 6.615, 20.528], [7.171, 3.447, 17.345], [4.832, 2.768, 18.757], [8.574, 4.016, 22.911], [8.578, 9.265, 22.906], [3.31, 2.622, 20.863], [3.324, 6.503, 24.674], [3.314, 5.297, 21.117], [3.32, 1.249, 24.659], [1.573, 4.018, 22.916], [6.827, 6.501, 24.669], [8.647, 6.541, 20.512], [8.858, 5.227, 15.887], [5.069, 4.014, 22.906], [8.572, 2.545, 24.298], [10.321, 3.693, 24.73], [6.906, 9.746, 19.21], [6.857, 0.23, 17.184], [1.57, 6.545, 22.72], [7.836, 2.058, 14.946], [7.859, 6.935, 13.997], [5.277, 7.978, 14.796], [4.568, 5.957, 16.504], [9.307, 8.553, 13.547], [6.146, 7.393, 13.439], [3.533, 1.008, 16.761], [0.782, 2.825, 17.526], [4.061, 7.38, 16.061], [4.798, 5.43, 19.066], [6.779, 4.663, 14.491], [10.247, 7.47, 15.176], [8.651, 0.571, 19.042], [0.89, 8.826, 13.431], [9.79, 3.66, 17.994], [8.389, 4.537, 17.477], [9.395, 9.265, 17.428], [0.894, 1.93, 14.088], [2.052, 0.958, 15.443], [1.92, 2.422, 18.755], [8.792, 9.926, 14.754], [1.232, 8.214, 14.956], [2.598, 7.106, 15.1], [10.623, 7.593, 19.789], [5.392, 6.121, 12.462], [6.903, 2.666, 20.626], [6.537, 2.909, 14.409]]}, "run_times": ["melt and quench of 2 cells with the learned potential PET-MAD, 64 runs (171 atoms): 2,370 to 6,006 s each on 4 vCPUs (AMD EPYC, Intel Xeon).", "r²SCAN relaxation, 128 runs (171 atoms): 114 to 1,258 s each on 16 vCPUs (AMD EPYC, Intel Xeon).", "HSE06 single point, 3 runs (171 atoms): 1,173 to 1,382 s each on 16 vCPUs (Intel Xeon)."]}